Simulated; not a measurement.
{"material": "Zr₂Co on β-Ga₂O₃(001)", "family": "contacts to zinc oxide and gallium oxide", "design": {"semiconductor": "beta-Ga2O3", "face": "(001)", "contact": "Zr2Co"}, "method": "Our DFT code. The contact is strained by up to 7% to fit the semiconductor's face, in up to eight orientations. For each, the learned potential PET-MAD searches where the two crystals end and how their outer atoms lie. Cells are ranked by its interface energy plus its energy for straining 1 nm of the contact. The lowest four, of those within 0.4 J/m² of the lowest, are relaxed in r²SCAN with PAW at 480 eV. Each alternates semiconductor and contact, with no vacuum and two interfaces, which are searched separately. Unless the face is polar, its barrier is the mean of the two. The electrostatic potential in the semiconductor's middle places the bulk's HSE06 band edges against r²SCAN's Fermi level, and the result is the mean over the cells. A cell's k-mesh is shifted to leave out the zone's centre and its other high-symmetry points, so that r²SCAN's narrow gap holds the Fermi level back less. VASP supplied the edges' small steps from the k-mesh to the true extrema, and the valence edge's rise by spin–orbit coupling.", "check_against_measurements": {"summary": "This method failed its comparison with measurements on such contacts. Against published electron barriers of 28 contacts on ZnO and β-Ga₂O₃, it was 0.57 eV off (root mean square), and 0.28 eV too low on average. The difference between two contacts was 0.75 eV off, which is worse than the 0.25 eV of predicting none, as it makes barriers vary with the metal far more than measured ones do. Compounds and interface energies are unchecked. That comparison came before the search was made to favour stoichiometric faces, and a rerun of most of its cases was still worse than predicting none. The calculated gaps of ZnO and β-Ga₂O₃ are only 2.50 and 4.19 eV, against a measured 3.35 (as quoted in Allen's thesis, University of Canterbury, 2008) and 4.88 (as quoted by Mock et al., Physical Review B 96, 245205, 2017), so hole barriers are probably too low. So these values are this method's, and aren't known to be a real contact's.", "properties": {}}, "no_result": "2 of its 3 cells gave no result, as their electrons didn't reach self-consistency, their distances or energies were impossible, or their runs were lost.", "run_times": ["structure search with the learned potential PET-MAD, 6 runs (167 to 235 atoms): 609 to 900 s each on 16 vCPUs (AMD EPYC, Intel Xeon).", "r²SCAN relaxation in our DFT code, with no result, 2 runs: 3,887 to 4,872 s each on 16 vCPUs (AMD EPYC, Intel Xeon).", "r²SCAN relaxation in our DFT code (235 atoms): 15,871 s on 16 vCPUs (AMD EPYC).", "r²SCAN single point in our DFT code (235 atoms): 6,872 s on 60 vCPUs (Intel Xeon)."]}